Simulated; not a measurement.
{"formula": "Fe2OCl2", "space_group": "Fddd", "property": "electric field gradients and quadrupole couplings", "method": {"name": "r²SCAN+U (U = 2.5 eV on Fe)", "program": "dft", "known_error": "In our tests on 74 crystals, none a known magnet or with a U, 83 quadrupole couplings lay typically 10% from the measured ones, but small ones can be far off, and in four salts with nearly degenerate d orbitals Fe's Mössbauer splittings were mostly 1.6 to 3 times too large."}, "notes": ["The gradients are for atoms at rest. Vzz is the tensor's principal value of largest size. A coupling is the size of eQVzz/h, for the isotope's tabulated quadrupole moment Q (Stone, IAEA, INDC(NDS)-0833, 2021).", "The gradients are those of the magnetic state, whose order, uneven filling of the orbitals or slight distortion can give a site a gradient or an asymmetry that the structure's symmetry forbids. Where it makes a site's atoms differ, the largest is given. An NQR line leaves out the hyperfine field of that order, which would split it.", "The remaining notes are on the crystal's structure and ground state.", "In our tests on five chlorides and bromides, the gap in r²SCAN with a U was up to 1.5 eV too narrow.", "r²SCAN+U can choose the wrong magnetic order, or give one to a crystal that really has none."], "caution": "The crystal's structure or ground state is in some doubt; see the notes after the results.", "values": {"sites": {"Fe": {"Vzz_1e21_V_per_m2": 9.24, "asymmetry": 0.74}, "O": {"Vzz_1e21_V_per_m2": -3.09, "asymmetry": 0.39, "isotope": "17O", "quadrupole_coupling_size_MHz": 1.91, "highest_NQR_line_MHz": 0.558}, "Cl": {"Vzz_1e21_V_per_m2": -11.1, "asymmetry": 0.43, "Vzz_axis": "at 80° to its shortest bond (to Fe)", "isotope": "35Cl", "quadrupole_coupling_size_MHz": 21.9, "highest_NQR_line_MHz": 11.3}}}, "structure": {"origin_choice": 2, "cell": {"a": 6.21, "b": 10.069, "c": 10.875}, "sites": [["Fe", "16c", 0, 0, 0], ["O", "8a", 0.125, 0.125, 0.125], ["Cl", "16f", 0.125, 0.4448, 0.125]], "relaxed_in": "r²SCAN+U (U = 2.5 eV on Fe)", "starting_structure": "a calculated one from the Alexandria database"}, "ground_state": {"method": "r²SCAN+U", "program": "dft", "energy_above_hull_meV_per_atom": 15, "magnetic_order": "antiferromagnetic"}, "notes_on_the_results": {"notes": ["By Löwdin's projections, Cl's p orbital along the axis of Vzz holds 1.96 electrons, and the two across it 1.84 each on average. These counts move charge from anions to cations, so they compare only between sites with like neighbours, and to about 0.03 electron. In our tests an imbalance of under 0.2 electron followed the gradient poorly.", "The remaining notes are on the crystal's structure and ground state.", "The lowest calculated mixture of competing phases rests on the fitted energy of Fe, with which that metal's compounds are usually off by 0.1 eV for each of its atoms, and seldom by over 0.3. Alloys and other metal-rich compounds of Fe are left out in r²SCAN+U, and one of them might lower the mixture.", "The electrons with a U may settle in several states, and this is the lowest that a search found in this cell."]}, "run_times": {"this_property": ["r²SCAN+U single point with electric field gradients (10 atoms, 240 k-points, spin-polarised): 47 s on 16 vCPUs (Intel Xeon).", "r²SCAN+U single point (10 atoms, 240 k-points, spin-polarised): 36 s on 16 vCPUs (Intel Xeon).", "Together these used 22 vCPU-minutes."]}}